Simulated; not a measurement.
{"formula": "ZnPt3O6", "space_group": "Cmmm", "property": "quasiparticle band gap", "method": {"name": "G₀W₀ from r²SCAN, without phonons or spin–orbit coupling, but for the values that name the coupling", "program": "dft", "known_error": "In our tests on nine compounds of Fe, Co, Ni, Ru or Pt without moments, whose gaps are under 3 eV, G₀W₀ from r²SCAN missed the measured gap by 0.25 eV on average, and was usually too wide."}, "notes": ["For the gap with spin–orbit coupling, each band edge is moved as the coupling moves it in r²SCAN.", "The DFT code gives the quasiparticle levels, and our own scripts extrapolate them in plane waves and k-points and interpolate them onto a denser mesh of k-points.", "Coordinates of k are in the reciprocal axes of the conventional cell."], "caution": "Some of these results are doubtful; see the notes after them.", "values": {"band_gap_eV": 1.18, "gap_type": "indirect", "valence_top_at": "zone-boundary point k = (0, 1, 0.5)", "conduction_bottom_at": "zone-boundary point k = (0, 0, 0.5)", "least_direct_gap_eV": 1.24, "least_direct_gap_at": "zone-boundary point k = (0, 0, 0.5)", "numerical_error_eV": 0.05, "quasiparticle_weight_at_valence_top": 0.72, "quasiparticle_weight_at_conduction_bottom": 0.76, "gap_between_the_same_states_in_r²SCAN_eV": 0.58, "gap_between_the_same_states_with_bare_exchange_eV": 7.4, "band_gap_with_spin_orbit_eV": 1.08, "gap_type_with_spin_orbit": "indirect, but nearly direct", "least_direct_gap_with_spin_orbit_eV": 1.1}, "structure": {"cell": {"a": 7.112, "b": 9.937, "c": 3.173}, "sites": [["Zn", "2a", 0, 0, 0], ["Pt", "2b", 0.5, 0, 0], ["Pt", "4f", 0.25, 0.25, 0.5], ["O", "4j", 0, 0.1493, 0.5], ["O", "8p", 0.211, 0.3722, 0]], "relaxed_in": "r²SCAN", "starting_structure": "a calculated one from the Materials Project"}, "ground_state": {"method": "r²SCAN", "program": "dft", "energy_above_hull_meV_per_atom": 0, "band_gap_eV": 0.55, "band_gap_with_spin_orbit_eV": 0.48, "magnetic_order": "none"}, "notes_on_the_results": {"notes": ["In r²SCAN the conduction-band bottom is at a point near k = (0, 0.56, 0.5), where G₀W₀'s band is too near its own bottom to tell which is lower.", "On 128 k-points, with the screening and the empty bands cut off at 100 eV, G₀W₀'s gap is an unconverged 1.13 eV. Extrapolating the mesh, from 64 and 128 points, changes that by 0.00 eV. Extrapolating the basis, by runs with harder PAW files and cutoffs of up to 260 eV on a coarser mesh, and by a remainder that is fitted to higher cutoffs in small cells, changes it by +0.04 eV. The numerical error is about ±0.05 eV, mostly from the basis."]}, "run_times": {"this_property": ["G₀W₀@r²SCAN quasiparticle energies with their ground state, 4 runs (10 atoms): from 13 s (16 k-points, 306 bands, 100 eV screening cutoff) to 32 s (16 k-points, 595 bands, 165 eV screening cutoff) on 4 vCPUs (AMD EPYC), summing to 91 s.", "G₀W₀@r²SCAN quasiparticle energies with their ground state, 2 runs (10 atoms): 20 s (128 k-points, 306 bands, 100 eV screening cutoff) and 22 s (16 k-points, 1,122 bands, 260 eV screening cutoff) on 16 vCPUs (AMD EPYC).", "r²SCAN single point with band energies, 2 runs (10 atoms, 240 k-points): 8 s (bands at 2 k-points) and 9 s (bands at 29 k-points) on 4 vCPUs (AMD EPYC).", "r²SCAN+SOC single point with band energies (10 atoms, 144 k-points, with a search for the band edges over many further k-points): 11 s on 16 vCPUs (AMD EPYC).", "Together these used 21 vCPU-minutes."]}}